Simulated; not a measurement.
{"material": "amorphous Ge₇Se₉₃", "nominal_atomic_percent": {"Ge": 7.0, "Se": 93.0}, "how_its_cells_were_made": "A learned potential (a NEP) cooled 6 melts of about 100 atoms (starting temperature 1200 K) at 0.7 K/ps, under 0.3 GPa, and another, PET-MAD, annealed them. VASP, in r²SCAN+rVV10 without spin, then relaxed each glass's atoms and volume at 0 K. The melts were cooled under a load, which was chosen to bring six trial glasses near their measured densities. So fast a quench leaves more disorder than a real glass has, and the composition may really crystallise or unmix.", "cell": "Number 5 of 6. One cell's values scatter about the glass's.", "atoms_in_the_cell": {"Ge": 7, "Se": 93}, "structure": {"method": "A learned potential's quench, last relaxed in r²SCAN+rVV10 by our DFT code.", "cubic_cell_side_angstrom": 14.602, "positions_angstrom": {"Ge": [[11.75, 13.35, 8.14], [13.82, 5.51, 5.6], [12.31, 8.35, 4.29], [4.53, 1.19, 5.29], [2.15, 11.17, 8.69], [4.13, 13.22, 6.74], [9.16, 12.63, 9.59]], "Se": [[12.06, 0.93, 13.31], [8.09, 6.59, 9.71], [0.82, 0.81, 14.08], [3.59, 11.35, 5.38], [8.08, 13.09, 0.87], [4.16, 1.14, 13.98], [14.4, 5.33, 1.86], [4.17, 12.35, 8.95], [6.66, 4.92, 0.42], [7.71, 3.32, 6.08], [13.63, 6.17, 11.87], [6.16, 14.21, 6.08], [12.48, 12.13, 6.2], [13.94, 13.74, 5.31], [12.07, 2.36, 8.17], [11.04, 7.92, 9.44], [4.7, 6.24, 4.53], [5.59, 3.36, 10.57], [11.03, 11.34, 2.55], [4.21, 0.76, 2.93], [13.43, 14.43, 0.33], [3.85, 10.87, 12.65], [10.3, 10.33, 0.57], [12.97, 9.08, 8.78], [8.83, 8.72, 5.1], [2.39, 4.08, 6.46], [12.74, 1.11, 4.95], [8.8, 4.71, 14.09], [7.94, 10.62, 9.12], [0.41, 0.94, 11.76], [7.25, 0.7, 1.28], [6.23, 14.26, 10.65], [1.88, 4.32, 10.03], [8.22, 10.97, 5.29], [7.02, 6.83, 1.79], [13.69, 11.32, 13.76], [1.89, 14.18, 10.58], [13.04, 10.19, 2.97], [9.6, 3.11, 10.84], [1.87, 0.64, 2.65], [11.29, 0.79, 3.11], [14.5, 7.64, 4.85], [7.0, 5.98, 3.94], [7.52, 7.78, 13.13], [1.48, 11.09, 6.38], [13.47, 5.46, 7.96], [11.4, 11.94, 10.03], [10.03, 3.32, 0.92], [6.01, 11.6, 13.01], [6.76, 10.98, 7.13], [3.19, 7.84, 7.76], [0.72, 3.82, 4.85], [10.88, 8.03, 11.79], [6.77, 6.92, 7.87], [13.67, 3.89, 0.15], [10.26, 4.81, 6.5], [6.49, 1.48, 13.82], [3.31, 3.27, 14.34], [3.37, 2.98, 11.29], [2.24, 11.96, 0.81], [2.03, 9.73, 1.48], [11.18, 6.63, 3.06], [13.35, 0.45, 8.64], [2.56, 0.33, 6.33], [10.95, 8.78, 6.19], [5.61, 7.65, 11.74], [5.24, 3.34, 5.98], [8.25, 2.83, 3.86], [0.01, 7.36, 8.69], [9.16, 0.64, 4.06], [11.38, 11.62, 13.49], [4.57, 6.21, 8.6], [2.09, 5.77, 1.51], [12.22, 5.29, 13.54], [0.0, 9.78, 12.19], [4.48, 8.56, 4.29], [6.28, 11.66, 0.82], [6.02, 1.47, 9.19], [0.44, 7.64, 13.05], [9.52, 14.06, 7.72], [9.0, 9.4, 12.29], [8.51, 4.24, 9.16], [11.87, 3.38, 10.29], [0.48, 12.31, 9.96], [3.97, 8.53, 13.14], [8.43, 13.95, 11.44], [4.19, 8.87, 1.93], [10.04, 1.19, 14.46], [1.17, 13.0, 2.72], [11.54, 4.78, 4.61], [2.48, 9.05, 9.72], [1.8, 2.72, 8.29], [3.2, 3.8, 2.13]]}}, "density": {"method": "The volume that VASP's r²SCAN+rVV10 gave after the learned potential's quench.", "known_error": "It was about 4% under the measured density in 32 chalcogenide glasses and films.", "g_per_cm3": 4.19}, "thermal_conductivity": {"method": "Calculated by the harmonic theory of Allen and Feldman, in r²SCAN+rVV10 without spin, by our plane-wave PAW DFT code. That relaxed the cell's atoms again at its volume, to 0.003 eV/Å, and found its force constants by perturbation theory, at 300 eV and Γ. They were interpolated to 4×4×4 wavevectors. The long-ranged forces of the Born charges are left out in this cell, and the levels there are smeared by 0.05 eV. A mode's diffusivity sums its couplings to the others by the heat flux, and we gave that sum's delta function a Gaussian's standard deviation of 0.35 meV, which is four spacings of the lower half of the modes. The modes have Bose–Einstein statistics, and the structure is frozen at every temperature. Anharmonicity, the long free paths of sound waves, any electrons' heat and a film's interfaces are left out.", "known_error": "It usually reads low, and it failed its check on changes. For about 35 chalcogenide glasses and films at room temperature, it gave a median of about 0.75 of the measured value, and 0.6 to 1.15 for eight in ten. Most bulk selenides read about 0.7, as did Ge₂Sb₂Te₅, the best-measured film, while one laboratory's films and two Te-rich glasses mostly read high. It followed the changes among bulk Ge–Ga–Se glasses, but among like tellurides it did worse than assuming none. Other temperatures are unchecked, and many such glasses soften or crystallise below 600 K.", "at_300_k_w_per_m_k": 0.137, "along_x_y_and_z_at_300_k_w_per_m_k": [0.154, 0.134, 0.123], "by_temperature_w_per_m_k": {"100 K": 0.126, "150 K": 0.132, "200 K": 0.135, "250 K": 0.136, "300 K": 0.137, "400 K": 0.138, "500 K": 0.138, "600 K": 0.139}, "notes_on_the_results": {"cautions": ["Its response to a field was very uneven, or off by over 10% by the program's estimate, so it was run again without the field."]}}, "run_times": ["r²SCAN+rVV10 relaxation, perturbation theory with a field and Allen–Feldman sums in our DFT code (100 atoms): 1,368 s on 16 vCPUs (AMD EPYC).", "r²SCAN+rVV10 relaxation, perturbation theory and Allen–Feldman sums in our DFT code (100 atoms): 973 s on 16 vCPUs (AMD EPYC)."]}